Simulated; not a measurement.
{"formula": "Pd6PtCu2", "space_group": "P4_2/mnm", "property": "orbital make-up of the electronic states", "method": {"name": "r²SCAN, with Löwdin's projections of the states", "program": "our DFT code", "known_error": "In our tests on 61 crystals, our DFT code and VASP agreed within 0.05 eV on a centre and 1 point on a share nine times in ten, but another choice of orbitals often changes a share by 10 to 60% of itself, and typically moves a centre by 0.1 eV, or by 0.3 for an early metal's d and 0.7 for a metal's p."}, "notes": ["Our DFT code projects the states on free atoms' orbitals, made orthogonal by Löwdin's method, and our own script averages over energy, so counts and shares are approximate.", "A shell's centre is the mean energy of the middle 80% of its filled states, over all its element's atoms, and its marks are the means around their 10% and 90% points. Its count includes its share of the bonds, so a formally empty shell has one too.", "Energies are from the Fermi level, and states are counted down to −12 eV. A shell may have gaps between its marks, so its centre is a mean and needn't be a level. Weight in a distant band can pull a mark far out, and the centre too.", "Densities of states are of both spins, and are converged to about 5%, except beside narrow peaks and in dips. Those at the Fermi level are averaged over about 0.1 eV, so beside a steep edge they take in its tail.", "The rest of the states lies in shells that aren't named, such as most elements' outer s, or in no orbital, as between the atoms. Most metals' empty p shells aren't projected on, so their neighbours' counts and shares take in part of that weight.", "These states are calculated without spin–orbit coupling, which would split Pt 5d.", "The remaining notes are on the crystal's structure and ground state.", "The magnetic orders were compared without spin–orbit coupling, which is strong on Pt, and can change which is lowest."], "caution": "The crystal's structure or ground state is in some doubt; see the notes after the results.", "values": {"filled_shells": {"Pd 4d": {"electrons_per_atom": 9.3, "centre_eV": -2.64, "lower_mark_eV": -4.8, "upper_mark_eV": -0.5}, "Pt 5d": {"electrons_per_atom": 9.0, "centre_eV": -3.03, "lower_mark_eV": -5.1, "upper_mark_eV": -0.5}, "Cu 3d": {"electrons_per_atom": 9.8, "centre_eV": -2.02, "lower_mark_eV": -3.7, "upper_mark_eV": -0.8}}, "states_at_the_fermi_level_per_eV_per_atom": 0.97, "mean_states_per_eV_per_atom_in_ranges_from_the_fermi_level": {"−1.5 to 0 eV": 1.82, "−0.3 to 0 eV": 1.45, "0 to 0.3 eV": 0.82, "0 to 1.5 eV": 0.39}, "shares_at_the_fermi_level_percent": {"Pd 4d": 68, "Pt 5d": 15, "Cu 3d": 8, "the rest": 9}, "states_at_the_fermi_level_per_eV_per_atom_of_its_element": {"Pd 4d": 1.0, "Pt 5d": 1.28, "Cu 3d": 0.34}}, "structure": {"cell": {"a": 8.193, "c": 3.836}, "sites": [["Pd", "4f", 0.3347, 0.3347, 0], ["Pd", "8i", 0.0002, 0.3302, 0], ["Pt", "2a", 0, 0, 0], ["Cu", "4g", 0.3334, 0.6666, 0]], "relaxed_in": "r²SCAN", "starting_structure": "a calculated one from the Alexandria database"}, "ground_state": {"method": "r²SCAN", "program": "our DFT code", "energy_above_hull_meV_per_atom": 18, "magnetic_order": "ferromagnetic"}, "notes_on_the_results": {"notes": ["Within 1.5 eV of the Fermi level the density of states, per eV and atom and averaged over about 0.1 eV, is highest (2.27) at the lower end of that range. Within 1.5 eV of the Fermi level it is lowest (0.21) at +0.65 eV.", "The remaining notes are on the crystal's structure and ground state.", "DFT often gives a metal weak moments that the real one lacks, so this one's may not be real."]}, "run_times": {"this_property": ["Our DFT code, r²SCAN single point with density of states (18 atoms, 225 k-points, 1,088-point k-mesh for the density of states, spin-polarised): 2.2 min on 16 vCPUs (Intel Xeon)."]}}